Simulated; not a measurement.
{"formula": "Sb4O2S3", "space_group": "P-1", "property": "band gap", "method": {"name": "HSE06, without phonons or spin–orbit coupling, but for the values that name the coupling", "program": "dft", "known_error": "In our tests on 150 semiconductors to which it gave 1 to 4 eV, HSE06 missed the measured gap by 0.3 eV on average, and was up to about 1 eV too narrow in ionic ones."}, "notes": ["The change that spin–orbit coupling makes to the gap is from HSE06 made self-consistent with it.", "Coordinates of k are in the reciprocal axes of the conventional cell."], "structure": {"cell": {"a": 5.705, "b": 6.989, "c": 11.256, "alpha": 79.12, "beta": 77.74, "gamma": 84.71}, "sites": [["Sb", "2i", 0.1601, 0.4184, 0.1872], ["Sb", "2i", 0.1355, 0.1336, 0.6181], ["Sb", "2i", 0.2838, 0.6651, 0.5367], ["Sb", "2i", 0.3114, 0.2393, 0.9628], ["O", "2i", 0.1081, 0.6478, 0.4056], ["O", "2i", 0.3772, 0.3624, 0.5642], ["S", "2i", 0.0868, 0.7647, 0.0932], ["S", "2i", 0.2748, 0.0618, 0.4038], ["S", "2i", 0.4075, 0.5513, 0.824]], "relaxed_in": "r²SCAN+rVV10", "starting_structure": "a calculated one from the Alexandria database"}, "values": {"band_gap_eV": 1.2, "gap_type": "direct", "valence_top_at": "zone-boundary point k = (0, 0.5, 0.5)", "conduction_bottom_at": "zone-boundary point k = (0, 0.5, 0.5)", "least_direct_gap_eV": 1.2, "band_gap_with_spin_orbit_eV": 1.19, "least_direct_gap_with_spin_orbit_eV": 1.19}, "ground_state": {"method": "r²SCAN+rVV10", "program": "dft", "energy_above_hull_meV_per_atom": 100, "band_gap_eV": 0.75, "band_gap_with_spin_orbit_eV": 0.74, "magnetic_order": "none"}, "run_times": {"this_property": ["HSE06 single point with band energies (18 atoms, 40 k-points, bands at 6 k-points): 35 s on 32 vCPUs (AMD EPYC).", "HSE06 single point with band energies (18 atoms, 12 k-points, bands at 1 k-point): 14 s on 16 vCPUs (AMD EPYC).", "HSE06+SOC single point with band energies (18 atoms, 12 k-points, bands at 1 k-point): 37 s on 32 vCPUs (AMD EPYC).", "Together these used 42 vCPU-minutes."]}}